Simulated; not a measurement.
{"material": "P2₁/m Ta₂Se₃(10-1) on Pm-3m LaPb₃(110)", "family": "joints between two conductors", "design": {"substrate": "LaPb3", "film": "Ta2Se3", "fit": 1}, "method": "One abrupt interface between two stoichiometric slabs in vacuum, at 0 K, with the film strained to the substrate. Indices are on the axes of each space group's standard setting. Each crystal was relaxed beforehand in r²SCAN+rVV10 in VASP. The learned potential PET-MAD ranked its faces and endings, and with D3 chose the arrangement, and but for magnetic metals and some other magnets set the film's thinning and inner displacements and each slab's far face, which DFT holds as they are. r²SCAN+rVV10 in our DFT code (PAW, 480 eV, dipole correction) relaxed up to 6 Å on each side of the interface, and the same atoms of each slab alone, for up to three pairs of endings. The values are those of the pair with the highest work of separation less the cost of its two cuts, which is the potential's less what the bare slabs gain in DFT.", "check_against_measurements": {"summary": "The works were compared with published values for 30 pairs. The 6 pairs of solid elements, whose values rest on estimated surface energies, were 0.27 J/m² off (root mean square), but the 24 of a metal on a carbide, nitride or boride, mostly measured as liquid drops and then raised by 28% (the median by which the solid metals' calculated surface energies exceed their liquids' measured surface tensions), were 1.3 J/m² too high on average, and their differences hardly beat predicting none (1.15 against 1.26 J/m²). The work functions of 41 faces, nearly all of elements, were 0.31 eV off, and 0.11 eV too low on average. Works between other compounds, and the distance, are unchecked. About a fifth of the library was added after this comparison: most of its magnets, ordered alloys and semimetals, every crystal of over 24 atoms, and those with Pr, Nd or a noble gas.", "properties": {"work of separation": {"bar": "missed, with an error in a change of 1.18 J/m², against a bar of 0.45 and 1.44 for predicting no change", "least_change_taken_as_resolved": "1.45 J/m²"}, "contact potential": {"bar": "missed, with an error in a change of 0.41 eV, against a bar of 0.30 and 0.82 for predicting no change", "least_change_taken_as_resolved": "0.45 eV"}}}, "warnings": ["Nothing tests how far the two crystals would react in time, or whether this interface could be grown. Other faces, endings or oxygen contents can give very different values."], "substrate": {"formula": "LaPb3", "space_group": "Pm-3m", "lattice_lengths_A": [4.921, 4.921, 4.921], "face": "(110)", "cells_in_the_ending": 1, "outer_planes_before_relaxing": "LaPb, Pb₂ at 1.7 Å", "on_the_relaxed_bare_face": "each element's outermost atom lies at a depth of 0.0 Å for Pb and 0.5 Å for La", "bare_work_function_eV": 3.32}, "film": {"formula": "Ta2Se3", "space_group": "P2_1/m", "lattice_lengths_A": [6.552, 3.415, 9.216], "face": "(10-1)", "cells_in_the_ending": 1, "outer_planes_before_relaxing": "Se₂, Se at 0.5 Å, Ta at 0.8 Å, Ta₂ at 1.8 Å", "on_the_relaxed_bare_face": "each element's outermost atom lies at a depth of 0.0 Å for Se and 1.0 Å for Ta", "note": "The lattice lengths are the unstrained crystal's, and the bare levels the strained film's.", "bare_work_function_eV": 4.59}, "fit": "2 cells of Ta₂Se₃(10-1) on 2 of LaPb₃(110), with [010] along [1-10], in 68.5 Å² and 72 atoms; the film is strained by +1.9% and −0.7% in the plane and −0.1% along its normal", "values": {"work_of_separation_J_per_m2": 1.02, "shortest_distance_across_A": 3.02, "contact_potential_eV": 1.27}, "standard_errors": {}, "definitions": {"work_of_separation_J_per_m2": "The energy to part the interface into two relaxed slabs, with the film still strained.", "shortest_distance_across_A": "The shortest distance between an atom of the substrate and one of the film.", "contact_potential_eV": "The film's work function less the substrate's, on the bare faces that join."}, "search": ["the learned potential PET-MAD, with D3's dispersion, relaxed 32 placings of 3 pairs of endings, and has a work of separation of 1.04 J/m² for this one", "LaPb₃ ends, before relaxing and in one cell of its face, in LaPb, Pb₂ at 1.7 Å", "Ta₂Se₃ ends, before relaxing and in one cell of its face, in Se₂, Se at 0.5 Å, Ta at 0.8 Å, Ta₂ at 1.8 Å"], "other_endings": ["in the same DFT with LaPb₃ ending in Pb₂, LaPb at 1.7 Å, which ranks 0.39 J/m² behind: contact potential +0.57 eV and work of separation 0.63 J/m², with a bare work function of 4.02 eV for LaPb₃ and Se–Pb nearest across (its joined cell's furthest atom, of Pb, moved 0.42 Å)", "in the same DFT with LaPb₃ ending in Pb, LaPb at 1.7 Å (the cut goes through a plane of Pb₂, and leaves it partly filled, with Pb), which ranks 0.49 J/m² behind: contact potential +0.67 eV and work of separation 0.53 J/m², with a bare work function of 3.93 eV for LaPb₃ and Se–Pb nearest across (its joined cell's furthest atom, of Pb, moved 0.56 Å)"], "bonding": "shortest distance across 3.02 Å (Se–La, the film's atom first); contacts within 1.17 times their covalent radii and 0.7 Å of both atoms' shortest: Se–La 7.3 per nm² at 3.02–3.33 Å, Se–Pb 2.9 per nm² at 3.06–3.09 Å, Ta–Pb 2.9 per nm² at 3.35–3.38 Å, Ta–La 2.9 per nm² at 3.65–3.66 Å", "structure": {"cell_A": [[0.0, 6.959, 0.0], [-9.842, 0.0, 0.0], [0.0, 0.0, 38.4]], "symbols": "Pb Pb La Pb Pb Pb La Pb Pb Pb La Pb Pb Pb La Pb Pb Pb La Pb Pb Pb La Pb Pb Pb La Pb Pb Pb La Pb Se Se Se Ta Ta Ta Ta Se Se Se Se Se Se Ta Ta Ta Ta Se Se Se Se Se Se Ta Ta Ta Ta Se Se Se Se Se Se Ta Ta Ta Ta Se Se Se", "substrate_atoms": 32, "positions_from_the_learned_potential_A": [[-2.46, 1.65, 7.3], [-2.46, 5.31, 7.31], [-4.92, 3.49, 9.08], [-4.92, 0.0, 8.74], [-2.46, 5.24, 10.69], [-2.46, 1.73, 10.69], [-4.92, 0.0, 12.44], [-4.92, 3.48, 12.44], [-2.46, 1.74, 14.18], [-2.46, 5.22, 14.18], [-4.87, 3.48, 15.74], [-4.84, 0.0, 15.91], [-2.48, 5.17, 17.8], [-2.46, 1.81, 17.83], [-5.05, 0.03, 19.38], [-5.15, 3.46, 19.1], [-7.38, 1.65, 7.3], [-7.38, 5.31, 7.31], [-0.0, 3.49, 9.08], [-0.0, 0.0, 8.74], [-7.38, 5.24, 10.69], [-7.38, 1.73, 10.69], [0.0, 0.0, 12.44], [0.0, 3.48, 12.44], [-7.38, 1.74, 14.18], [-7.38, 5.22, 14.18], [-0.08, 3.48, 15.9], [-0.1, 6.96, 15.86], [-7.36, 5.16, 17.52], [-7.39, 1.77, 17.51], [-9.67, 6.94, 19.26], [-9.63, 3.45, 19.51], [-5.16, 5.18, 30.97], [-8.39, 6.92, 31.1], [-1.51, 5.18, 30.69], [-3.32, 6.92, 30.16], [-6.5, 6.91, 29.4], [-8.96, 5.18, 29.29], [-2.28, 5.17, 28.15], [-4.18, 6.91, 27.81], [-7.06, 5.17, 27.63], [-0.31, 6.92, 27.52], [-2.39, 5.18, 25.25], [-5.53, 6.92, 25.1], [-8.39, 5.19, 24.81], [-0.42, 6.91, 24.47], [-3.61, 6.76, 23.48], [-6.07, 5.2, 23.31], [-9.27, 5.07, 22.43], [-1.23, 6.9, 21.99], [-4.2, 5.14, 21.55], [-7.43, 6.93, 21.58], [-5.16, 1.7, 30.97], [-8.39, 3.44, 31.1], [-1.51, 1.7, 30.69], [-3.32, 3.44, 30.16], [-6.5, 3.43, 29.4], [-8.96, 1.7, 29.29], [-2.28, 1.69, 28.15], [-4.18, 3.43, 27.81], [-7.06, 1.69, 27.63], [-0.31, 3.44, 27.52], [-2.4, 1.68, 25.18], [-5.59, 3.44, 25.1], [-8.4, 1.68, 24.81], [-0.41, 3.43, 24.56], [-3.67, 3.58, 23.48], [-6.08, 1.69, 23.34], [-9.29, 1.81, 22.43], [-1.38, 3.45, 22.16], [-4.11, 1.7, 21.76], [-7.28, 3.43, 21.73]], "relaxed_positions_A": [[-2.46, 1.65, 7.3], [-2.46, 5.31, 7.31], [-4.92, 3.49, 9.08], [-4.92, 0.0, 8.74], [-2.46, 5.24, 10.69], [-2.46, 1.73, 10.69], [-4.92, 0.0, 12.44], [-4.92, 3.48, 12.44], [-2.46, 1.74, 14.18], [-2.46, 5.22, 14.18], [-4.9, 3.49, 15.79], [-4.86, 0.0, 15.92], [-2.48, 5.19, 17.83], [-2.44, 1.79, 17.84], [-5.05, 0.07, 19.41], [-5.07, 3.47, 19.15], [-7.38, 1.65, 7.3], [-7.38, 5.31, 7.31], [-0.0, 3.49, 9.08], [-0.0, 0.0, 8.74], [-7.38, 5.24, 10.69], [-7.38, 1.73, 10.69], [0.0, 0.0, 12.44], [0.0, 3.48, 12.44], [-7.38, 1.74, 14.18], [-7.38, 5.22, 14.18], [-0.06, 3.48, 15.89], [-0.09, 6.96, 15.89], [-7.38, 5.18, 17.61], [-7.43, 1.78, 17.6], [-9.67, 6.91, 19.38], [-9.66, 3.41, 19.61], [-5.16, 5.15, 31.12], [-8.39, 6.89, 31.25], [-1.52, 5.15, 30.84], [-3.33, 6.89, 30.31], [-6.5, 6.89, 29.54], [-8.97, 5.15, 29.44], [-2.29, 5.14, 28.3], [-4.18, 6.89, 27.96], [-7.07, 5.15, 27.78], [-0.32, 6.89, 27.67], [-2.4, 5.15, 25.42], [-5.57, 6.92, 25.09], [-8.45, 5.15, 24.94], [-0.47, 6.87, 24.55], [-3.56, 6.62, 23.6], [-6.16, 5.05, 23.41], [-9.32, 5.08, 22.53], [-1.29, 6.89, 22.06], [-4.34, 5.14, 21.65], [-7.48, 6.93, 21.69], [-5.16, 1.67, 31.12], [-8.39, 3.41, 31.25], [-1.52, 1.67, 30.84], [-3.33, 3.41, 30.31], [-6.5, 3.41, 29.54], [-8.97, 1.67, 29.44], [-2.29, 1.66, 28.3], [-4.18, 3.41, 27.96], [-7.07, 1.67, 27.78], [-0.32, 3.41, 27.67], [-2.45, 1.65, 25.29], [-5.57, 3.42, 25.27], [-8.48, 1.67, 24.93], [-0.48, 3.42, 24.63], [-3.67, 3.66, 23.61], [-6.24, 1.85, 23.41], [-9.34, 1.79, 22.52], [-1.42, 3.46, 22.22], [-4.21, 1.67, 21.93], [-7.38, 3.43, 21.74]], "largest_force_eV_per_A": 0.07}, "run_times": ["structure search with the learned potential PET-MAD and D3 (72 atoms): 141 s on 16 vCPUs (AMD EPYC).", "r²SCAN+rVV10 relaxation of a slab in our DFT code, 7 runs (32 to 72 atoms): 20 to 229 s each on 16 vCPUs (AMD EPYC, Intel Xeon).", "r²SCAN+rVV10 single point of a slab in our DFT code, 7 runs (32 to 72 atoms): 35 to 255 s each on 16 vCPUs (AMD EPYC, Intel Xeon)."]}